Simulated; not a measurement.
{"formula": "VBe12", "space_group": "I4/mmm", "property": "orbital make-up of the electronic states", "method": {"name": "r²SCAN, with Löwdin's projections of the states", "program": "our DFT code", "known_error": "In our tests on 61 crystals, our DFT code and VASP agreed within 0.05 eV on a centre and 1 point on a share nine times in ten, but another choice of orbitals often changes a share by 10 to 60% of itself, and typically moves a centre by 0.1 eV, or by 0.3 for an early metal's d and 0.7 for a metal's p."}, "notes": ["Our DFT code projects the states on free atoms' orbitals, made orthogonal by Löwdin's method, and our own script averages over energy, so counts and shares are approximate.", "A shell's centre is the mean energy of the middle 80% of its filled states, over all its element's atoms, and its marks are the means around their 10% and 90% points. Its count includes its share of the bonds, so a formally empty shell has one too.", "Energies are from the Fermi level, and states are counted down to −17 eV. A shell may have gaps between its marks, so its centre is a mean and needn't be a level. Weight in a distant band can pull a mark far out, and the centre too.", "Densities of states are of both spins, and are converged to about 5%, except beside narrow peaks and in dips. Those at the Fermi level are averaged over about 0.1 eV, so beside a steep edge they take in its tail.", "The remaining notes are on the crystal's structure and ground state.", "r²SCAN can give a metal moments that are too large, or that the real one lacks, and can choose the wrong order."], "caution": "Some of these results are doubtful; see the notes after them.", "values": {"filled_shells": {"V 3d": {"electrons_per_atom": 3.8, "centre_eV": -1.69, "lower_mark_eV": -4.1, "upper_mark_eV": -0.4}}, "states_at_the_fermi_level_per_eV_per_atom": 0.14, "mean_states_per_eV_per_atom_in_ranges_from_the_fermi_level": {"−1.5 to 0 eV": 0.22, "−0.3 to 0 eV": 0.19, "0 to 0.3 eV": 0.14, "0 to 1.5 eV": 0.23}, "shares_at_the_fermi_level_percent": {"V 3d": 37, "the rest": 63}, "states_at_the_fermi_level_per_eV_per_atom_of_its_element": {"V 3d": 0.69}}, "structure": {"cell": {"a": 7.213, "c": 4.139}, "sites": [["V", "2a", 0, 0, 0], ["Be", "8f", 0.25, 0.25, 0.25], ["Be", "8i", 0.3488, 0, 0], ["Be", "8j", 0.2884, 0.5, 0]], "relaxed_in": "r²SCAN", "starting_structure": "a calculated one from the Materials Project"}, "ground_state": {"method": "r²SCAN", "program": "our DFT code", "energy_above_hull_meV_per_atom": 0, "magnetic_order": "antiferromagnetic"}, "notes_on_the_results": {"notes": ["Within 1.5 eV of the Fermi level the density of states, per eV and atom and averaged over about 0.1 eV, is highest (0.34) at +1.00 eV. It stays above half of that from +0.48 to +1.48 eV. Within 1.5 eV of the Fermi level it is lowest (0.13) at +0.30 eV.", "The rest of the states lies in shells that aren't named, such as most elements' outer s, or in no orbital, as between the atoms. At the Fermi level it is so large that the named shells are a poor description. Most metals' empty p shells aren't projected on, so their neighbours' counts and shares take in part of that weight."]}, "run_times": {"this_property": ["Our DFT code, r²SCAN single point with density of states (26 atoms, 225 k-points, 1,296-point k-mesh for the density of states, spin-polarised): 17 s on 16 vCPUs (AMD EPYC)."]}}